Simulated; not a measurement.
{"material": "amorphous SiO₂/largely crystalline HfO₂ with an oxide layer of 50% Cs and 50% Hg", "family": "dipole layers between amorphous silica and largely crystalline hafnia", "design": {"dopant": "Hg", "codopant": "Cs", "share": 50}, "added_cations_1e14_per_cm2": {"Cs": 3.63, "Hg": 3.63}, "method": "Learned potentials made this structure. NEP89 quenched the two films, and PET-MAD relaxed them, and then, with every mass set to 25 u, melted the middle of the stack at 5000 K, held it at 3200 K for 4.5 ps, cooled it to 1400 K in 9 ps and then to 100 K, and relaxed it. r²SCAN at 500 eV (PAW, Γ point, dipole correction) then relaxed it for up to 12 steps, towards 0.12 eV/Å. Atoms tagged 0 stayed where the potentials put them, and those tagged 2 moved as one body. The undoped stacks' and crystalline oxides' values were calculated beforehand in the DFT code, with the same PAW files. A threshold shift is the vacuum step of a blank, which is the same stack with a layer of HfO₂, less this stack's.", "check_against_measurements": "This method missed its check: for six elements, differences between mean shifts were 0.32 V off, where 0.25 was allowed and predicting no change gives 0.44. That supports a large change's direction, and not its size. The other quantities are unchecked. No measured shift was compared for Cs. No measured shift was compared for Hg.", "limits": "There is no silicon channel, gate metal or fixed charge, and the layer was put at the interface by hand. The potentials have no explicit long-range electrostatics. PET-MAD's energies favour large dipoles more than r²SCAN's do, so it probably exaggerates differences between layers. The slab's free faces can set its gap. The melt's height is fixed by an assumed volume for each oxide, which the added thickness mostly repeats.", "note": "This is one small glass. Its step scatters from glass to glass by 0.6 to 1.2 V, depending on the layer, so only the mean of many is a prediction. A state's shares are as the DFT code divides it among the atoms, and another division would give other shares.", "zero_of_the_shifts": "The blank only adds HfO₂ to HfO₂, which should shift nothing, yet its vacuum step lies 0.26 ± 0.05 V from that of the stack with no layer, for an unknown cause. So the zero of these shifts is unsure by about that much, and those from the blank were mostly more negative than the measured ones.", "threshold_shift_of_all_cells_V": {"mean": -1.656, "standard_error": 0.107, "cells": 99, "mean_from_the_stack_with_no_layer": -1.392}, "r2SCAN": {"vacuum_step_hafnia_less_silica_eV": -0.907, "slab_gap_eV": 2.571, "highest_filled_state_shares": {"Si": 0.05, "O": 0.94, "Hf": 0.0, "Cs": 0.02, "Hg": 0.0}, "lowest_empty_state_shares": {"Si": 0.03, "O": 0.5, "Hf": 0.05, "Cs": 0.02, "Hg": 0.41}, "threshold_shift_V": -0.877, "largest_force_left_eV_per_angstrom": 0.117, "dopants": {"Cs": {"effective_coordination_number": 5.85, "oxygen_bond_angstrom": 3.14, "share_of_its_oxygens_on_Si": 0.74, "share_of_its_oxygens_on_Hf": 0.32}, "Hg": {"effective_coordination_number": 2.34, "oxygen_bond_angstrom": 2.071, "share_of_its_oxygens_on_Si": 0.67, "share_of_its_oxygens_on_Hf": 0.33}}, "Si_O_Si_bridges": 42, "oxygens_on_one_Si": 12, "O_O_bonds": 0}, "structure_from_the_learned_potentials": {"cell_angstrom": [10.5, 10.5, 30.0], "elements": "Si Si Si O O Si O Si O O O O O Si O Si O Si O O O Si O O Si O O O O O Si Si Si O Si Si O Si O O O O Si O Si O O O O O Si Si O O O Si Si O O O Si O O Si O O O O O O O O O O Hf O Hf Hf Hf O O Hf O O O O O O Hf Hf O Hf Hf O O Hf Hf O O Hf Hf Hf O O O Hf O Hf O Hf Hf O O O O O Hf O O Hf O O O O O O O O O O Hf O O O O O Hf O O Hf O O O Hf O O Cs Cs Hg Hg Hg O O Cs O Hg Cs O", "tags": "01111111100001010101110111110010001100111110011111000000000100001001011121112222112112211221212212122121211122121112112211112121121122212122222111111111111111", "positions_angstrom": [[6.223, 4.49, 6.607], [5.692, 4.263, 9.586], [8.167, 2.766, 10.618], [6.215, 5.644, 16.009], [8.527, 8.31, 15.502], [2.578, 4.241, 10.369], [1.262, 4.615, 9.442], [8.81, 9.935, 15.785], [2.661, 5.378, 11.535], [4.187, 0.811, 5.956], [7.568, 8.087, 6.058], [6.368, 3.982, 8.135], [7.666, 4.291, 5.859], [6.185, 9.019, 11.517], [9.73, 7.758, 7.539], [4.912, 6.083, 15.158], [4.166, 2.169, 8.15], [6.418, 4.105, 16.649], [9.373, 4.705, 7.793], [6.013, 5.772, 10.051], [2.352, 2.724, 10.929], [3.032, 1.263, 11.42], [4.89, 8.663, 6.411], [5.695, 8.959, 13.062], [2.062, 6.785, 12.206], [7.238, 7.796, 11.113], [10.199, 9.434, 11.178], [6.893, 10.336, 10.94], [3.679, 10.112, 8.25], [10.27, 10.38, 7.267], [7.466, 0.125, 9.396], [9.988, 9.17, 8.28], [6.169, 7.696, 6.867], [6.127, 0.39, 8.432], [6.143, 7.327, 9.952], [4.707, 7.75, 13.558], [9.416, 6.224, 5.509], [9.2, 7.764, 6.004], [9.42, 3.673, 10.099], [4.078, 4.222, 9.685], [3.301, 1.295, 12.958], [8.365, 0.283, 14.411], [1.185, 9.239, 10.537], [8.571, 9.499, 8.958], [10.389, 3.931, 8.806], [5.002, 8.354, 10.58], [8.251, 1.511, 9.599], [6.639, 3.374, 10.584], [1.743, 7.794, 10.976], [6.315, 3.027, 15.445], [9.216, 4.729, 6.163], [3.746, 9.859, 6.63], [6.428, 7.874, 8.49], [5.076, 3.48, 6.001], [2.205, 9.547, 6.089], [0.645, 10.102, 5.933], [0.906, 2.618, 6.264], [0.977, 9.071, 8.9], [0.717, 1.18, 5.461], [5.365, 6.222, 13.564], [3.995, 2.358, 6.53], [5.842, 6.102, 6.568], [2.51, 2.918, 6.138], [4.596, 0.791, 8.913], [8.505, 2.418, 12.174], [0.59, 2.769, 7.884], [10.373, 3.712, 5.587], [4.392, 1.026, 10.478], [10.183, 8.895, 5.238], [0.953, 6.438, 13.257], [4.621, 7.734, 15.231], [3.274, 7.692, 12.921], [9.818, 4.631, 22.94], [10.39, 10.178, 15.999], [6.387, 7.487, 20.652], [4.581, 5.976, 21.071], [1.068, 0.496, 23.233], [6.317, 8.404, 24.33], [2.813, 3.157, 24.332], [6.317, 9.878, 22.94], [1.371, 2.833, 19.77], [8.147, 4.954, 19.303], [6.317, 1.905, 22.747], [1.057, 0.709, 21.172], [6.739, 3.664, 20.042], [4.565, 1.861, 24.705], [1.067, 1.866, 24.705], [2.458, 2.309, 16.533], [6.15, 1.868, 20.643], [9.817, 3.159, 24.332], [2.818, 9.881, 22.946], [10.01, 1.858, 20.559], [6.314, 3.156, 24.331], [1.055, 8.402, 20.656], [1.067, 7.114, 24.705], [9.82, 8.408, 24.334], [4.532, 9.71, 19.361], [2.818, 1.908, 22.746], [7.842, 10.389, 17.005], [4.567, 0.494, 23.231], [4.565, 5.742, 23.225], [2.916, 4.105, 17.021], [6.32, 7.154, 22.743], [1.06, 4.67, 17.333], [8.063, 1.861, 24.703], [2.753, 7.415, 20.604], [3.086, 0.549, 18.931], [2.778, 1.624, 20.541], [8.068, 7.111, 24.699], [1.066, 5.747, 23.229], [8.061, 10.15, 19.038], [1.063, 4.308, 24.758], [9.586, 3.744, 20.025], [3.611, 5.214, 15.489], [9.68, 0.932, 18.867], [4.566, 4.302, 24.753], [9.727, 7.682, 20.456], [6.388, 6.098, 19.063], [9.823, 1.91, 22.748], [2.818, 8.406, 24.332], [3.292, 8.196, 18.844], [6.275, 8.672, 18.828], [3.018, 5.016, 18.908], [8.084, 1.017, 20.946], [8.065, 4.303, 24.754], [8.058, 6.131, 21.059], [9.82, 9.88, 22.945], [4.329, 2.995, 20.459], [4.551, 0.566, 21.124], [6.316, 4.628, 22.94], [0.867, 4.745, 19.34], [7.962, 8.769, 20.838], [4.568, 7.109, 24.698], [2.816, 7.158, 22.745], [9.828, 7.16, 22.746], [9.302, 8.633, 18.735], [8.066, 5.743, 23.227], [1.337, 5.831, 20.975], [2.814, 4.63, 22.943], [8.067, 0.492, 23.232], [4.569, 9.551, 24.757], [8.066, 9.552, 24.757], [1.069, 9.556, 24.762], [4.91, 4.688, 19.585], [4.608, 8.514, 20.98], [2.061, 0.046, 10.892], [1.2, 7.614, 16.32], [1.213, 3.342, 13.7], [0.874, 1.115, 17.281], [7.399, 2.655, 13.818], [9.41, 10.194, 12.804], [5.068, 3.897, 17.576], [9.833, 6.123, 19.068], [4.568, 0.526, 15.425], [7.794, 4.209, 17.448], [7.294, 7.743, 17.119], [8.675, 6.31, 13.173], [6.144, 0.681, 19.074]]}, "structure_after_r2SCAN": {"cell_angstrom": [10.5, 10.5, 30.0], "elements": "Si Si Si O O Si O Si O O O O O Si O Si O Si O O O Si O O Si O O O O O Si Si Si O Si Si O Si O O O O Si O Si O O O O O Si Si O O O Si Si O O O Si O O Si O O O O O O O O O O Hf O Hf Hf Hf O O Hf O O O O O O Hf Hf O Hf Hf O O Hf Hf O O Hf Hf Hf O O O Hf O Hf O Hf Hf O O O O O Hf O O Hf O O O O O O O O O O Hf O O O O O Hf O O Hf O O O Hf O O Cs Cs Hg Hg Hg O O Cs O Hg Cs O", "tags": "01111111100001010101110111110010001100111110011111000000000100001001011121112222112112211221212212122121211122121112112211112121121122212122222111111111111111", "positions_angstrom": [[6.223, 4.49, 6.607], [5.706, 4.239, 9.599], [8.189, 2.733, 10.587], [6.576, 5.494, 15.813], [8.884, 8.236, 15.523], [2.587, 4.186, 10.385], [1.273, 4.585, 9.457], [9.188, 9.865, 15.81], [2.68, 5.32, 11.549], [4.187, 0.811, 5.956], [7.568, 8.087, 6.058], [6.368, 3.982, 8.135], [7.666, 4.291, 5.859], [6.235, 8.988, 11.504], [9.73, 7.758, 7.539], [5.208, 5.906, 15.055], [4.166, 2.169, 8.15], [6.841, 4.047, 16.614], [9.373, 4.705, 7.793], [6.016, 5.753, 10.049], [2.35, 2.674, 10.948], [3.054, 1.222, 11.432], [4.89, 8.663, 6.411], [5.773, 8.876, 13.055], [2.124, 6.74, 12.211], [7.292, 7.78, 11.075], [10.234, 9.365, 11.153], [6.907, 10.328, 10.936], [3.679, 10.112, 8.25], [10.27, 10.38, 7.267], [7.466, 0.122, 9.387], [9.988, 9.17, 8.28], [6.169, 7.696, 6.867], [6.127, 0.39, 8.432], [6.169, 7.302, 9.947], [4.824, 7.615, 13.523], [9.416, 6.224, 5.509], [9.2, 7.764, 6.004], [9.419, 3.672, 10.087], [4.095, 4.175, 9.716], [3.354, 1.252, 12.964], [8.596, 0.197, 14.476], [1.228, 9.189, 10.532], [8.571, 9.499, 8.958], [10.389, 3.931, 8.806], [5.036, 8.328, 10.59], [8.259, 1.509, 9.539], [6.667, 3.35, 10.587], [1.8, 7.748, 10.974], [6.731, 2.84, 15.54], [9.216, 4.729, 6.163], [3.746, 9.859, 6.63], [6.428, 7.874, 8.49], [5.076, 3.48, 6.001], [2.205, 9.547, 6.089], [0.645, 10.102, 5.933], [0.906, 2.618, 6.264], [0.977, 9.071, 8.9], [0.717, 1.18, 5.461], [5.524, 6.109, 13.434], [3.995, 2.358, 6.53], [5.842, 6.102, 6.568], [2.51, 2.918, 6.138], [4.596, 0.791, 8.913], [8.585, 2.291, 12.099], [0.59, 2.769, 7.884], [10.373, 3.712, 5.587], [4.405, 1.018, 10.478], [10.183, 8.895, 5.238], [1.023, 6.426, 13.281], [4.826, 7.534, 15.191], [3.376, 7.59, 12.92], [10.355, 4.488, 22.975], [10.772, 10.139, 15.897], [6.907, 7.346, 20.7], [5.116, 5.833, 21.104], [1.606, 0.353, 23.268], [6.855, 8.261, 24.365], [3.351, 3.014, 24.367], [6.855, 9.735, 22.976], [1.886, 2.723, 19.864], [8.642, 4.838, 19.283], [6.854, 1.762, 22.782], [1.591, 0.578, 21.208], [7.247, 3.524, 19.99], [5.103, 1.718, 24.74], [1.605, 1.723, 24.74], [2.892, 2.154, 16.586], [6.675, 1.752, 20.683], [10.355, 3.016, 24.367], [3.356, 9.738, 22.982], [10.549, 1.74, 20.605], [6.852, 3.013, 24.367], [1.588, 8.264, 20.708], [1.605, 6.971, 24.741], [10.358, 8.266, 24.369], [5.052, 9.585, 19.412], [3.355, 1.765, 22.782], [8.316, 10.29, 17.1], [5.105, 0.351, 23.267], [5.102, 5.599, 23.26], [3.366, 3.95, 17.055], [6.858, 7.011, 22.778], [1.528, 4.533, 17.367], [8.601, 1.718, 24.738], [3.281, 7.277, 20.647], [3.617, 0.428, 18.969], [3.306, 1.496, 20.581], [8.606, 6.968, 24.734], [1.604, 5.604, 23.264], [8.594, 10.027, 19.115], [1.601, 4.165, 24.794], [10.076, 3.598, 19.981], [3.969, 4.971, 15.429], [10.223, 0.8, 18.909], [5.103, 4.159, 24.788], [10.261, 7.538, 20.495], [6.882, 5.985, 19.078], [10.361, 1.767, 22.784], [3.356, 8.263, 24.367], [3.83, 8.045, 18.892], [6.797, 8.538, 18.882], [3.5, 4.862, 18.943], [8.624, 0.888, 20.975], [8.603, 4.16, 24.79], [8.571, 5.972, 21.071], [10.357, 9.738, 22.98], [4.86, 2.868, 20.493], [5.077, 0.436, 21.163], [6.854, 4.485, 22.975], [1.361, 4.618, 19.38], [8.483, 8.623, 20.89], [5.106, 6.966, 24.734], [3.354, 7.015, 22.78], [10.366, 7.017, 22.781], [9.855, 8.53, 18.797], [8.604, 5.6, 23.263], [1.836, 5.698, 21.018], [3.352, 4.487, 22.979], [8.605, 0.349, 23.267], [5.107, 9.408, 24.792], [8.603, 9.41, 24.793], [1.607, 9.413, 24.797], [5.404, 4.561, 19.603], [5.13, 8.385, 21.034], [2.094, -0.009, 10.92], [1.453, 7.484, 16.343], [1.431, 3.303, 13.876], [1.299, 0.976, 17.324], [7.644, 2.542, 13.819], [9.533, 10.083, 12.826], [5.524, 3.859, 17.575], [10.34, 6.002, 19.084], [4.853, 0.395, 15.364], [8.235, 4.228, 17.37], [7.694, 7.67, 17.136], [8.778, 6.265, 13.163], [6.669, 0.546, 19.145]]}, "run_times": ["melt and quench of 2 cells with the learned potential PET-MAD, 64 runs (158 atoms): 2,548 to 8,130 s each on 4 vCPUs (AMD EPYC, Intel Xeon).", "r²SCAN relaxation, 119 runs (158 atoms): 164 to 1,508 s each on 16 vCPUs (AMD EPYC, Intel Xeon).", "HSE06 single point, 3 runs (158 atoms): 474 to 675 s each on 16 vCPUs (AMD EPYC)."]}